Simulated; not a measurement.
{"film": "amorphous Ga₂O₃", "defect": "one added O", "series": "Added O atoms in amorphous Ga₂O₃, from site to site", "method": "Plane-wave PAW DFT in our DFT code, at the one k-point (¼, ¼, ¼) and at the film's own fixed lattice. r²SCAN found the structures, with the middle of a smooth cutoff at 330 eV in the searches and then at 540 eV. HSE06, DD-PBE0 and HISS are single points at those structures, at 510 eV. DD-PBE0 has 1/ε∞ = 0.307 of exact exchange, by the film's calculated ε∞, and HISS is a double range-separated hybrid. An even number of electrons was relaxed without spin, and then tested for a lower magnetic state in r²SCAN, but in the hybrids only at a peroxide's saddles with a narrow gap. \"HSE06, relaxed\" is no single point, but has each structure converged again in HSE06. At each charge DFT relaxed starting structures about the site. Where a first round of those gave a form of the wanted sort, with an even number of electrons, a learned potential proposed more. The lowest form of that sort was taken, which needn't be the lowest in the cell. Where hops were searched, it then settled, step by step, into any lower minimum that it reaches with its charge kept, either over less than 0.2 eV or, if that minimum is no hop away, by a way no higher than its lowest hop. The film wasn't annealed about it. At −2 the added O is an oxide ion like the rest, and is taken to be the one that is left over when all O are matched to the perfect film's sites by the least movement. At 0 two O are bonded, as a peroxide. The first starts lay within about 3.5 Å of the chosen O, and were followed wherever they relaxed to. The charge −1, which has one hole within 4.2 Å of the added O, was searched from their forms. A single hole counts as trapped if two atoms have at least 0.45 of its spin in r²SCAN, by Hirshfeld's moments. r²SCAN tends to spread a hole, and to distort the film too little about it. It may find none where a hybrid would, and the hybrids' single points may bind one too weakly. That, or a missed form, would make the correlation energy U too low. So a hole was also relaxed in HSE06 directly, with the metals pushed back from one O near the defect, and the spin set there. It began from r²SCAN's lowest minimum, or from the form with no hole, and r²SCAN's starts may include its result. In \"HSE06, relaxed\", levels and comparisons between sites take the lower of the two forms, unless that hole went over 4.2 Å away. Where it's over 0.1 eV the lower, those comparisons leave out the other methods' values that involve this charge, as a film's means always do. They leave out those values in every method where HSE06's hole didn't stay at the defect, and r²SCAN's lies over 0.2 eV above one that spread or went elsewhere. A formation energy has the Fermi level at the same method's conduction edge, counts O from ½O₂ at rest, and has Kumagai and Oba's correction for a charge's images. A level (q/q′) is the Fermi level at which those charges' lowest forms tie. Unless they say otherwise, levels are counted from the same method's conduction edge in the perfect cell, with its atoms at rest, so a positive one is in the band. The valence edge is that cell's highest filled level, and a level under it means that the holes would rather be in the band. Two charges' forms may lie at different places, and what is calculated from both then includes the energy of that move. The edges are from a 2×2×2 mesh through Γ. Electrons that spread over more than a quarter of the atoms are the band's, and give no value. Atoms' charges and spins, lengths and harmonic wavenumbers are r²SCAN's, the last with all but the defect's own atoms held. A free energy adds the ideal gases, those atoms' modes and an O₂'s spin states, less the chosen O's three modes for each O of the film that those atoms include or replace, and no other change in the film's vibrations or edges. To see whether the glass itself had relaxed, each of r²SCAN's forms was undone and relaxed, which can miss a gain. A form one hop away wasn't, and may include one. It's the end of a hop that was recorded, and others may end lower. In, Ga and Zn count as bonded to O, F or N within 2.65, 2.35 and 2.5 Å, and to Cl within 0.35 more. Two anions are bonded within 2.1 Å, or 2.3 with Cl. A metal's count of O leaves out an added O₂. Its bond to O is broken or made if it passes that length by 0.15 Å on both sides. Coordinates are in Å from the middle of the defect's anions, or from the O that has most of a lone hole, as are a form's distances to the chosen site and to other forms. The film's change leaves out any atom that is added or taken out, with its bonds.", "film's_making": "The film is modelled by 8 cubic, periodic and stoichiometric cells of 180 atoms, with no surface and no hydrogen of their own. A learned potential cooled each from a melt, at 10 K/ps from 1,900 to 700 K, at no pressure. r²SCAN relaxed the cells to zero pressure, though a cube keeps a shear stress of about 1 GPa, and aged them: it put a vacancy (neutral, and +2) or a proton at each O, or a hydride beside each metal atom, relaxed, undid that and relaxed again, and kept any form that was over 0.04 eV lower with no O–O or metal–metal bond. A wider search can still find lower ones. A sputtered or ALD film isn't made so, and its structure may differ.", "known_errors": "At 30 sites of ten such defects in three compositions, r²SCAN's search was repeated with up to twice the starts and other random shakes. Of their 55 forms, 51 kept their energy within 0.05 eV. The other four differed by 0.3 to 0.5 eV (20 to 35% of r²SCAN's mean gap), two each way, so a search can miss a lower form. In cells four times as large, relaxed again in r²SCAN at the lower cutoff and with no new search, 55 formation energies moved by 0.13 eV, and 39 levels by 0.12 (root mean squares; both about 9% of that gap). Those of charged added O, of two holes and of two trapped electrons moved by up to 0.5. At the same structures, 16 r²SCAN levels differed in VASP by 0.04 eV, and 47 formation energies by 0.08 (root mean squares; 3 and 6% of that gap). From each method's conduction edge, 27 two-electron levels of added O, and of N, F or Cl in an O's place, lay on average 0.60 eV higher in r²SCAN than in the RPA with G₀W₀'s edge, and 0.42 higher in HSE06 (20 and 14% of G₀W₀'s gap). DD-PBE0's and HISS's differed from the RPA's by 2 and 4% of it (root mean squares).", "lab_check": "No energy or level of this defect in an amorphous film was compared with a measurement, so those and their trends with composition are unchecked. We found no sound measured energy of a peroxide of In, Ga or Zn. In crystals, the enthalpies of making Li₂O₂, SrO₂ and BaO₂ from their metals' oxides and O₂ were compared with measured ones, at 298 K and with r²SCAN's harmonic modes. HSE06's were too high by 0.29 eV for each added O (a root mean square; 49% of their size), which misses our bar of 0.2 eV, DD-PBE0's by 49%, HISS's by 41% and r²SCAN's by 27%. HSE06's changes between metals were off by 17% of the measured changes, within our bar of 50%. HSE06's gap of amorphous InGaZnO₄ is 21% under measured ones, and DD-PBE0's and HISS's are 8 to 9% over.", "cell": {"atoms": "Ga72 O108", "side_Å": 12.95, "film's_density_g/cm³": 5.26}, "site": "cell 1, site 108, an O that was chosen at random, apart from its cell's others", "cell's_gap_eV": {"r²SCAN": 2.5, "HSE06": 3.66, "DD-PBE0": 4.97, "HISS": 4.72, "HSE06, relaxed": 3.69}, "calculated_static_permittivity_in_the_correction": 11.1, "charges": [{"charge": "0", "starting_structures": "48", "it_is": "a peroxide ion", "bonds": ["O–O at 1.498 Å"], "its_anions": [{"atom": "O", "its_metals_(and_how_many_O_each_has)": "Ga at 1.93 Å (4 O), Ga at 1.95 Å (4 O)", "Bader_charge_e": -0.78}, {"atom": "O", "its_metals_(and_how_many_O_each_has)": "Ga at 1.93 Å (5 O)", "Bader_charge_e": -0.63}], "from_the_chosen_site_Å": 2.54, "film's_change": {"furthest_move": "O by 0.44 Å", "bonds_broken": "1 Ga–O", "bonds_made": "1 Ga–O"}, "atoms_within_3.5_Å_xyz": "O -0.29 0.21 0.66; O 0.29 -0.21 -0.66; Ga 1.33 -0.17 1.65; Ga -0.80 2.07 0.37; Ga -1.06 0.22 -1.98; O -2.36 -0.64 -0.83; O 1.53 -1.91 1.25; O -1.27 2.07 -1.37; Ga -2.39 -1.60 0.68; O 0.81 2.77 0.87; O 2.79 0.63 0.94; O 2.69 -0.65 -1.61; O 1.63 2.17 -1.70; Ga 2.55 -2.08 -0.37; O -2.31 -0.68 2.29; Ga 3.16 1.07 -0.89; O -0.39 -1.02 -3.29", "its_own_atoms'_wavenumbers_cm⁻¹": [852, 584, 474, 378, 255, 221], "highest_filled_Kohn–Sham_level,_where_it's_over_the_valence_edge_and_lies_at_the_defect,_from_the_conduction_edge_eV": {"r²SCAN": -2.12, "HSE06": -3.42, "DD-PBE0": -4.76, "HISS": -4.57, "HSE06, relaxed": -3.3}, "formation_energy_eV": {"r²SCAN": 0.88, "HSE06": 1.05, "DD-PBE0": 1.03, "HISS": 0.97, "HSE06, relaxed": 1.04}, "to_add_for_a_free_energy_eV": {"against": "0.2 bar of O₂"}}, {"charge": "−1", "starting_structures": "16", "its_anions": [{"atom": "O", "its_metals_(and_how_many_O_each_has)": "Ga at 1.87 Å (4 O), Ga at 1.94 Å (5 O), Ga at 2.09 Å (6 O)", "Bader_charge_e": -1.05, "spin": 0.45}], "atoms_with_at_least_0.1_of_the_hole's_spin": [{"atom": "O", "its_metals_(and_how_many_O_each_has)": "Ga at 1.92 Å (5 O), Ga at 2.01 Å (6 O), Ga at 2.13 Å (6 O)", "Bader_charge_e": -1.04, "spin": 0.49, "is_the_defect's_own_atom": false}, {"atom": "O", "its_metals_(and_how_many_O_each_has)": "Ga at 1.87 Å (4 O), Ga at 1.94 Å (5 O), Ga at 2.09 Å (6 O)", "Bader_charge_e": -1.05, "spin": 0.45, "from_the_first_Å": 2.22, "is_the_defect's_own_atom": true}], "from_the_chosen_site_Å": 7.02, "film's_change": {"furthest_move": "Ga by 1.48 Å", "move_over_0.5_Å": "3 Ga and 5 O", "bonds_broken": "5 Ga–O", "bonds_made": "3 Ga–O"}, "atoms_within_3.5_Å_xyz": "O 0.00 0.00 0.00; Ga 0.66 1.62 -0.65; Ga -0.81 -1.28 -1.22; Ga -1.65 1.00 0.80; O -1.95 0.26 -1.04; O -0.89 2.51 -0.10; O 0.62 -2.46 -0.96; O -0.87 0.88 2.49; O -2.20 -1.19 1.36; O 0.17 1.86 -2.43; O 2.35 1.98 -0.29; O -0.12 -1.07 -2.92; Ga -1.10 -0.97 2.82; Ga -1.73 2.22 -1.86", "formation_energy_eV": {"r²SCAN": -0.24, "HSE06": -0.23, "DD-PBE0": -0.81, "HISS": -0.71, "HSE06, relaxed": -0.24}, "of_which_the_images'_correction_in_r²SCAN_eV": 0.1, "the_hole_as_it_relaxed_in_HSE06_directly,_with_that_method's_lengths_and_spins": {"its_anions": [{"atom": "O", "its_metals_(and_how_many_O_each_has)": "Ga at 1.87 Å (4 O), Ga at 1.94 Å (5 O), Ga at 2.08 Å (6 O)", "spin": 0.45}], "atoms_with_at_least_0.1_of_the_hole's_spin": [{"atom": "O", "its_metals_(and_how_many_O_each_has)": "Ga at 1.92 Å (5 O), Ga at 2.00 Å (6 O), Ga at 2.14 Å (6 O)", "spin": 0.51, "is_the_defect's_own_atom": false}, {"atom": "O", "its_metals_(and_how_many_O_each_has)": "Ga at 1.87 Å (4 O), Ga at 1.94 Å (5 O), Ga at 2.08 Å (6 O)", "spin": 0.45, "from_the_first_Å": 2.19, "is_the_defect's_own_atom": true}], "from_the_chosen_site_Å": 7.02, "from_the_other_charges'_forms_Å": {"0": 7.2, "−2": 0.2}, "film's_change": {"furthest_move": "Ga by 1.50 Å", "move_over_0.5_Å": "3 Ga and 5 O", "bonds_broken": "5 Ga–O", "bonds_made": "3 Ga–O"}, "formation_energy_eV": {"HSE06, relaxed": -0.24}}}, {"charge": "−2", "starting_structures": "39", "it_is": "an oxide ion", "its_anions": [{"atom": "O", "its_metals_(and_how_many_O_each_has)": "Ga at 1.82 Å (4 O), Ga at 1.91 Å (5 O), Ga at 2.05 Å (6 O)", "Bader_charge_e": -1.31}], "from_the_chosen_site_Å": 6.89, "film's_change": {"furthest_move": "Ga by 1.59 Å", "move_over_0.5_Å": "3 Ga and 9 O", "bonds_broken": "5 Ga–O", "bonds_made": "3 Ga–O"}, "atoms_within_3.5_Å_xyz": "O 0.00 0.00 0.00; Ga 0.54 1.57 -0.76; Ga -0.92 -1.10 -1.27; Ga -1.73 0.92 0.60; O -2.24 0.28 -1.21; O 0.46 -2.41 -1.11; O -1.01 2.50 -0.24; O -1.03 0.95 2.38; O -2.31 -1.16 1.25; O 2.22 2.10 -0.49; Ga -1.22 -0.90 2.70; O 0.04 1.80 -2.57; O -0.28 -1.01 -3.04; Ga -1.91 2.13 -1.93; O 0.44 -1.21 3.22", "its_own_atoms'_wavenumbers_cm⁻¹": [625, 480, 394], "highest_filled_Kohn–Sham_level,_where_it's_over_the_valence_edge_and_lies_at_the_defect,_from_the_conduction_edge_eV": {"r²SCAN": -1.66, "HSE06": -2.79, "DD-PBE0": -4.08, "HISS": -3.82, "HSE06, relaxed": -2.8}, "formation_energy_eV": {"r²SCAN": -1.82, "HSE06": -2.18, "DD-PBE0": -3.31, "HISS": -3.14, "HSE06, relaxed": -2.22}, "of_which_the_images'_correction_in_r²SCAN_eV": 0.46, "to_add_for_a_free_energy_eV": {"against": "0.2 bar of O₂"}}], "between_the_charges'_forms_in_r²SCAN_Å": {"0 and −1": 7.2, "0 and −2": 7.2, "−1 and −2": 0.2}, "levels_from_the_conduction_edge_eV": {"(0/−2)": {"r²SCAN": -1.35, "HSE06": -1.61, "DD-PBE0": -2.17, "HISS": -2.06, "HSE06, relaxed": -1.63}, "(0/−1)": {"r²SCAN": -1.13, "HSE06": -1.28, "DD-PBE0": -1.84, "HISS": -1.69, "HSE06, relaxed": -1.29}, "(−1/−2)": {"r²SCAN": -1.57, "HSE06": -1.95, "DD-PBE0": -2.5, "HISS": -2.42, "HSE06, relaxed": -1.97}}, "those_levels_over_the_valence_edge_eV": {"(0/−2)": {"r²SCAN": 1.16, "HSE06": 2.05, "DD-PBE0": 2.8, "HISS": 2.67, "HSE06, relaxed": 2.07}, "(0/−1)": {"r²SCAN": 1.38, "HSE06": 2.39, "DD-PBE0": 3.12, "HISS": 3.04, "HSE06, relaxed": 2.41}, "(−1/−2)": {"r²SCAN": 0.93, "HSE06": 1.71, "DD-PBE0": 2.47, "HISS": 2.3, "HSE06, relaxed": 1.72}}, "correlation_energy_U,_the_second_electron's_level_less_the_first's_eV": {"r²SCAN": -0.45, "HSE06": -0.67, "DD-PBE0": -0.65, "HISS": -0.74, "HSE06, relaxed": -0.69}, "stablest_of_these_charges_at_the_conduction_edge,_before_any_hop": {"r²SCAN": "−2", "HSE06": "−2", "DD-PBE0": "−2", "HISS": "−2", "HSE06, relaxed": "−2"}, "those_methods_agree_on_it": true, "repeats": [{"method": "Exact exchange with RPA correlation in our DFT code, on r²SCAN's orbitals, with a screening cutoff of 200 eV and at the same k-point and structures. The program warns of so coarse a mesh, but in one InGaZnO₄ cell a 2×2×2 one moved a level and two barriers of vacancies or H by under 0.01 eV (about 1% of a barrier). The gap and the edge are G₀W₀'s, on r²SCAN, with a 2×2×2 mesh and a screening cutoff of 100 eV, and the images' correction is r²SCAN's.", "cell's_gap_eV": 4.42, "level_(0/−2)_from_the_conduction_edge_eV": -2.14}], "notes": ["At charge −2, this is the form into which it settled while its hops were searched, 0.64 eV under the first search's lowest in r²SCAN.", "At charge −1, the film doesn't go back once the defect is undone, but in r²SCAN stays 0.24 eV over where it began.", "At charge −2, the film doesn't go back once the defect is undone, but in r²SCAN stays 0.24 eV over where it began."], "note_on_the_runs": "A run of rough relaxations has up to four, with the time of all and the steps of the longest.", "run_times": ["rough r²SCAN relaxations of a search, in our DFT code, 48 runs (180 to 181 atoms): 161 to 1,941 s each on 4 vCPUs (AMD EPYC, AMD EPYC 9755, Intel Xeon).", "relaxations with a learned potential, and not DFT, 2 runs (181 atoms): 8 to 10 s each on one shared H100.", "r²SCAN relaxation and single point, in our DFT code, 7 runs (180 to 181 atoms): 245 to 679 s each on 8 vCPUs (AMD EPYC, AMD EPYC 9755, Intel Xeon).", "single points in HSE06, DD-PBE0, HISS, with the search for lower states, in our DFT code, 5 runs (181 atoms): 37 to 143 s each on one H100.", "HSE06 relaxation and single point, in our DFT code, 7 runs (181 atoms): 22 to 52 s each on one H100.", "r²SCAN force constants by finite differences, in our DFT code, 3 runs (181 atoms): 276 to 1,072 s each on 8 vCPUs (AMD EPYC 9755, Intel Xeon).", "the molecule O₂ in each method, in our DFT code (2 atoms): 46 s on one H200.", "r²SCAN force constants by finite differences, in our DFT code (180 atoms): 10 s on one H200.", "single point with r²SCAN, then GW, in our DFT code (180 atoms): 35 s on one H200.", "single point with r²SCAN, then the RPA, in our DFT code, 3 runs (181 atoms): 88 to 102 s each on one H100.", "rough r²SCAN relaxations of a search, in our DFT code (180 atoms): 8 s on one H200.", "r²SCAN relaxation and single point, in our DFT code (180 atoms): 22 s on one H200.", "single points in HSE06, DD-PBE0, HISS, with the search for lower states, in our DFT code (180 atoms): 41 s on one H200.", "HSE06 relaxation and single point, in our DFT code (180 atoms): 21 s on one H200.", "single points in r²SCAN, HSE06, DD-PBE0, HISS, with the search for lower states, in our DFT code (180 atoms): 126 s on one H200.", "single points in HSE06, with the search for lower states, in our DFT code (180 atoms): 99 s on one H200."]}